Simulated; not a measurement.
{"formula": "Bi3ScMo2O12", "space_group": "C2/c", "property": "band gap", "method": {"name": "HSE06, without phonons or spin–orbit coupling, but for the values that name the coupling", "program": "dft", "known_error": "In our tests on 25 oxides of early transition metals to which it gave 2 to 4 eV, HSE06 missed the measured gap, mostly an edge of absorption, by 0.4 eV on average, and was usually too wide."}, "notes": ["HSE06's band edges were sought on its k-mesh, at points where the ground state's bands lie at or near their edges, and where its own levels pointed to a narrower gap. So a place that symmetry doesn't fix is usually taken from those bands, and is only rough.", "The change that spin–orbit coupling makes to the gap is from HSE06 made self-consistent with it.", "HSE06's band edges weren't searched for again with the coupling, so its gap with that may really be narrower.", "Coordinates of k are in the reciprocal axes of the conventional cell."], "caution": "The crystal's structure or ground state is in some doubt; see the notes after the results.", "values": {"band_gap_eV": 3.87, "gap_type": "indirect", "valence_top_at": "near k = (1.17, 0, −0.43)", "conduction_bottom_at": "near k = (0.33, 0, −0.45)", "least_direct_gap_eV": 3.91, "least_direct_gap_at": "near k = (1, 0, −0.43)", "band_gap_with_spin_orbit_eV": 3.71, "gap_type_with_spin_orbit": "indirect, but nearly direct", "least_direct_gap_with_spin_orbit_eV": 3.74}, "structure": {"cell": {"a": 17.03, "b": 11.61, "c": 5.316, "beta": 104.54}, "sites": [["Bi", "4e", 0, 0.1621, 0.25], ["Bi", "8f", 0.1542, 0.3823, 0.4339], ["Sc", "4e", 0, 0.5897, 0.25], ["Mo", "8f", 0.1695, 0.1271, 0.9302], ["O", "8f", 0.0487, 0.2945, 0.53], ["O", "8f", 0.0822, 0.4764, 0.0843], ["O", "8f", 0.097, 0.0422, 0.7222], ["O", "8f", 0.1174, 0.2145, 0.1233], ["O", "8f", 0.216, 0.2129, 0.7356], ["O", "8f", 0.2488, 0.0451, 0.1346]], "relaxed_in": "r²SCAN", "starting_structure": "a calculated one from the Materials Project"}, "ground_state": {"method": "r²SCAN", "program": "dft", "energy_above_hull_meV_per_atom": 0, "band_gap_eV": 3.1, "band_gap_with_spin_orbit_eV": 2.97, "magnetic_order": "none"}, "notes_on_the_results": {"notes": ["At their nearest, the two edges' k-points lie 0.21 Å⁻¹ apart.", "The remaining notes are on the crystal's structure and ground state.", "The ground state's band edges weren't searched for again with spin–orbit coupling, so its gap with that may be too wide."]}, "run_times": {"this_property": ["HSE06 single point with band energies, 2 runs (36 atoms, 12 k-points): 40 s (bands at 6 k-points) and 40 s (bands at 3 k-points) on 16 vCPUs (AMD EPYC).", "HSE06+SOC single point with band energies (36 atoms, 12 k-points, bands at 3 k-points): 3.4 min on 32 vCPUs (AMD EPYC).", "Together these used 2.2 vCPU-hours."]}}